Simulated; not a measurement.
{"formula": "FeAlO(PO4)", "space_group": "P2_1/c", "property": "band gap and magnetic moments under pressure", "method": {"name": "r²SCAN+U (U = 2.5 eV on Fe), from cells of slightly less and more volume with the shape and atoms relaxed, at 0 K", "program": "dft", "known_error": "In our tests of r²SCAN on nine mostly stiff crystals without moments, the gap's dE/d ln V was on average 1.0 eV from the measured one and its dE/dP 7 meV per GPa, though a soft crystal's error per GPa can be many times that, and those tests say nothing of a magnet's slopes."}, "notes": ["The remaining notes are on the crystal's structure and ground state.", "In our tests on oxides, the gap in r²SCAN with a U missed measured ones by 0.5 eV on average, and was about as often too wide as too narrow.", "r²SCAN+U can choose the wrong magnetic order, or give one to a crystal that really has none."], "caution": "Some of these results are doubtful; see the notes after them.", "structure": {"cell": {"a": 7.137, "b": 10.545, "c": 5.499, "beta": 98.01}, "sites": [["Fe", "4e", 0.0179, 0.1445, 0.1064], ["Al", "4e", 0.3578, 0.174, 0.5533], ["P", "4e", 0.2218, 0.5975, 0.9317], ["O", "4e", 0.0878, 0.6801, 0.0596], ["O", "4e", 0.1205, 0.5492, 0.683], ["O", "4e", 0.2689, 0.2221, 0.2554], ["O", "4e", 0.2837, 0.0173, 0.5961], ["O", "4e", 0.3954, 0.6757, 0.8899]], "relaxed_in": "r²SCAN+U (U = 2.5 eV on Fe)", "starting_structure": "a calculated one from the Materials Project"}, "values": {"gap_slope_with_pressure_meV_per_GPa": -5.7, "gap_slope_with_log_volume_eV": 0.51, "least_direct_gap_slope_with_log_volume_eV": 0.5, "log_moment_slope_with_log_volume": 0.03, "hydrostatic_bulk_modulus_GPa": 90.1}, "ground_state": {"method": "r²SCAN+U", "program": "dft", "energy_above_hull_meV_per_atom": 0, "band_gap_eV": 3.29, "magnetic_order": "antiferromagnetic", "kind_of_order_is_decided_in_this_method": false}, "notes_on_the_results": {"notes": ["With 2% less and more volume (steps of 0.02 in ln V), and the shape and atoms relaxed, in the same magnetic order, the pressure changes by +1.85 and −1.76 GPa, which is a bulk modulus of 90.1 GPa. Each 1% of volume changes a by 0.24%, b by 0.37% and c by 0.41%, and the angles too.", "The r²SCAN+U gap changes by −12 meV when squeezed and by +9 meV when stretched, so dE/d ln V is 0.51 eV and dE/dP is −5.7 meV per GPa.", "The least direct gap changes by −11 meV when squeezed and by +9 meV when stretched, so its dE/d ln V is 0.50 eV and its dE/dP is −5.5 meV per GPa.", "The integral of the spin density's size, which is 0.50 μB per atom, changes by −0.06% when squeezed and by +0.06% when stretched, so d ln m/d ln V is 0.03.", "A slope of under 1 eV in the volume is within the method's error, so even its sign is unsure.", "The remaining notes are on the crystal's structure and ground state.", "The magnetic order is undecided, since the lowest states are too close to rank with confidence.", "The gap depends on the order: in r²SCAN+U and on the same k-points, another state, with a net moment of 4.0 μB per formula unit, has a gap that is 0.15 eV narrower."]}, "run_times": {"this_property": ["r²SCAN+U relaxation in a fixed cell, 7 runs (32 atoms, 108 k-points, spin-polarised): from 75 s (2 steps) to 3.7 min (4 steps) on 16 vCPUs, summing to 19 min.", "r²SCAN+U single point with band energies, 3 runs (32 atoms, 108 k-points, spin-polarised): from 54 s to 58 s (both of those: bands at 46 k-points) on 16 vCPUs (AMD EPYC), summing to 2.8 min.", "Together these used 5.9 vCPU-hours."]}}